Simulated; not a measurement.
{"formula": "C16H14Cu2I2S2", "space_group": "P-1", "property": "band gap", "method": {"name": "HSE06, without phonons or spin–orbit coupling, but for the values that name the coupling", "program": "dft", "known_error": "In our tests on 80 compounds of Cu or Ag, HSE06 missed the measured gap by 0.35 eV on average, and was usually too narrow."}, "notes": ["The change that spin–orbit coupling makes to the gap is from HSE06 made self-consistent with it.", "Coordinates of k are in the reciprocal axes of the conventional cell.", "The remaining notes are on the crystal's structure and ground state.", "r²SCAN binds monovalent Cu in halides too weakly against divalent Cu and the metal, by 0.3 to 0.5 eV for each Cu atom in our tests against measurement. So it makes the real CuCl, CuBr and CuI unstable, and halides with less Cu too stable."], "caution": "The crystal's structure or ground state is in some doubt; see the notes after the results.", "values": {"band_gap_eV": 3.69, "gap_type": "indirect", "valence_top_at": "Γ", "conduction_bottom_at": "zone-boundary point k = (0.5, 0, 0)", "least_direct_gap_eV": 3.74, "least_direct_gap_at": "Γ", "band_gap_with_spin_orbit_eV": 3.56, "least_direct_gap_with_spin_orbit_eV": 3.61}, "structure": {"cell": {"a": 7.207, "b": 12.158, "c": 12.431, "alpha": 116.9, "beta": 106.69, "gamma": 95.01}, "sites": [["Cu", "2i", 0.0913, 0.4863, 0.0974], ["Cu", "2i", 0.399, 0.3866, 0.9472], ["C", "2i", 0.0094, 0.5152, 0.4615], ["C", "2i", 0.0334, 0.5485, 0.3679], ["C", "2i", 0.0495, 0.1819, 0.1606], ["C", "2i", 0.0913, 0.8996, 0.6173], ["C", "2i", 0.1251, 0.3139, 0.2385], ["C", "2i", 0.1282, 0.8957, 0.5121], ["C", "2i", 0.1664, 0.102, 0.1784], ["C", "2i", 0.2058, 0.997, 0.7426], ["C", "2i", 0.2807, 0.9897, 0.5327], ["C", "2i", 0.3168, 0.3654, 0.3339], ["C", "2i", 0.357, 0.1527, 0.2743], ["C", "2i", 0.3609, 0.0896, 0.7631], ["C", "2i", 0.3984, 0.0863, 0.6575], ["C", "2i", 0.4312, 0.2843, 0.3513], ["C", "2i", 0.4491, 0.1718, 0.028], ["C", "2i", 0.4855, 0.0515, 0.011], ["H", "2i", -0.0289, 0.828, 0.6028], ["H", "2i", 0.0712, 0.3967, 0.651], ["H", "2i", 0.1012, 0.8572, 0.9119], ["H", "2i", 0.0354, 0.8224, 0.4141], ["H", "2i", 0.108, -0.0007, 0.1185], ["H", "2i", 0.1843, 0.6048, 0.3982], ["H", "2i", 0.1747, 0.9983, 0.8229], ["H", "2i", 0.2928, 0.1738, 0.0145], ["H", "2i", 0.3071, -0.0113, 0.4507], ["H", "2i", 0.378, 0.4676, 0.3933], ["H", "2i", 0.4477, 0.0904, 0.2883], ["H", "2i", 0.4185, 0.6757, 0.5763], ["H", "2i", 0.4584, 0.7487, 0.8755], ["H", "2i", 0.5183, 0.1589, 0.6735], ["S", "2i", 0.0301, 0.5909, 0.7942], ["S", "2i", 0.4788, 0.7858, 0.0806], ["I", "2i", -0.0025, 0.7012, 0.1398], ["I", "2i", 0.5052, 0.459, 0.8011]], "relaxed_in": "r²SCAN+rVV10", "starting_structure": "a measured one from the Crystallography Open Database"}, "ground_state": {"method": "r²SCAN+rVV10", "program": "dft", "energy_above_hull_meV_per_atom": 194, "band_gap_eV": 2.64, "band_gap_with_spin_orbit_eV": 2.57, "magnetic_order": "none"}, "notes_on_the_results": {"notes": ["The remaining notes are on the crystal's structure and ground state.", "Its volume ends 5% smaller than in the measured structure from which it began."]}, "run_times": {"this_property": ["HSE06 single point with band energies, 2 runs (72 atoms, 8 k-points): 44 s (bands at 1 k-point) and 67 s (bands at 4 k-points) on 32 vCPUs (Intel Xeon).", "HSE06+SOC single point with band energies (72 atoms, 8 k-points, bands at 1 k-point): 3.7 min on 32 vCPUs (Intel Xeon).", "Together these used 3.0 vCPU-hours."]}}